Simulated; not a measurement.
{"title": "Selective deposition: binding and first reactions of HfCp(OMe)₃ [(cyclopentadienyl)trimethoxohafnium] on methylated amorphous SiO₂ (a model of SiOCH), with 2.8 Si–CH₃ and 1.4 OH per nm²", "notation": "A star marks what is bound to the surface. Cp is cyclopentadienyl and OMe is methoxo.", "series": [{"series": "Selective deposition: HfCp(OMe)₃ [(cyclopentadienyl)trimethoxohafnium] on each surface", "what_changes": "the surface"}, {"series": "Selective deposition: each precursor on methylated amorphous SiO₂ (a model of SiOCH), with 2.8 Si–CH₃ and 1.4 OH per nm²", "what_changes": "the precursor"}], "method": {"slab": "The slab was cut from a glass that the learned potential PET-MAD-S 1.6 quenched from the melt, and that r²SCAN+rVV10 relaxed to zero stress. Its lower part is held, and the cut bonds there are capped with H or OH. That potential chose which silanols to condense, and CH₃ then took the place of four of the six OH that were left. One OH lies in the open, and the other is sheltered, on a Si that also bears a CH₃. r²SCAN+rVV10 relaxed that, and found none of a learned potential's annealed forms lower. For this record DFT relaxed all but the 34 held atoms of the slab's 109 (Si₂₉C₄H₂₀O₅₆), in a periodic cell of 12.05 by 12.04 Å at 91° (1.45 nm²) that is 32.5 Å high.", "dft": "Plane-wave PAW DFT, with a cutoff of 540 eV (around which the plane waves fade out), the Γ point alone, Gaussian smearing of 0.01 eV and a dipole correction. Each gas is one molecule in a box, at the same cutoff. Structures were converged on r²SCAN+rVV10's own forces, to 0.03 eV/Å unless a doubt says otherwise, by our optimiser, in which a learned potential only chooses the next point. Each energy is then a single point with a search for lower electronic states, magnetic ones included. The values in HSE06-D3(BJ), optB88-vdW, rev-vdW-DF2 and ωB97M-V are such single points on r²SCAN+rVV10's structures, and not those methods' own minima or saddles.", "search_for_poses": "Poses of the whole molecule were proposed by the learned potential PET-MAD-S 1.6.0 and another learned potential, from 240 starts and by brief heating. DFT relaxed 6 of the lowest. The bound state is the lowest that stayed whole, of those and of the reactions' own starts, and a lower one may exist.", "search_for_reactions": "The sorts of reaction were chosen by rule, from the molecule's groups and the face's sites. Each was searched with the potential PET-MAD (PET-MAD-S 1.6, learned from r²SCAN without spin), with D3(BJ) added, from many docked starts at a few sites of each kind and from the lowest poses, by climbing from half-made bonds and by driving them. A second search with a learned potential proposed further paths. DFT followed the likeliest paths of the likeliest sorts, going by their tops and by how firmly their products are held. A product is its own path's, and a lower one may lie at another site. A saddle has a negative curvature in DFT, and was followed down on both sides. No barrier was searched for between the gas, the bound state and a path's own start. A lower path, or another reaction altogether, may exist.", "warnings": "The optimiser's points go through the program's interface for dynamics, which can warn of a trajectory's energy whenever the search jumps to an unrelated structure. A real change of electronic state at a given structure shows against its single point, and is then listed as a doubt.", "states": "All of these are r²SCAN+rVV10's, unless a key names another method. An atom's number is its place in the cell, and a bonded neighbour is any atom within about 1.3 times the sum of the covalent radii, which at a saddle can be a mere contact. Energies count from the surface before the step, with any arriving gas far away. An imaginary wavenumber is from DFT's curvature along a direction that the optimiser's model gave, so its size is a lower limit. A slab's gap and edges are those of the whole thin slab at its k-points, surface states and underside included, so they aren't the material's own. Where a molecule has no bound empty level, its LUMO is a state of its box. The dipole is the whole cell's, and is positive where its positive end is on top. Lists of vibrations hold the other atoms still, and so can give a smaller imaginary one. Positions are those of the molecule and the atoms that hold it, with the vacuum along +z."}, "known_errors": ["This method's transition states missed our check against measurements: r²SCAN+rVV10 put 18 of 19, mostly of small molecules on silicon and metals, lower against the gas than experiments do, and was off by 0.38 eV on average (76% of their mean size, or 3.7 decades in a rate at 250 °C), and rev-vdW-DF2 by 0.30 eV (59%). A second check judged r²SCAN+rVV10's mean errors by pass marks that we fixed beforehand. Its measurements are mostly of small molecules, and its desorptions mostly of weakly bound ones, near 200 K. The 55 free-energy barriers to desorption from metals were 22% off, mostly too high, which passes, but is no better than guessing one value for all (rev-vdW-DF2 was 30% off, mostly too low, and misses). Without Au and Ag r²SCAN+rVV10's error is 32%, which would miss. The 31 on bare oxides and graphite were 18% off, which passes (rev-vdW-DF2 was 29% off, and misses). The 20 prefactors of desorption were 1.5 decades off, mostly too high, which only just passes, but is no better than guessing one value for all. The 16 free-energy barriers to a first reaction on metals were 26% off, mostly too low, which misses (rev-vdW-DF2 was 26% off, mostly too low, and misses). The 14 free-energy barriers to a layer's decomposition on metals were 51% off, mostly too high, which misses, and is no better than guessing one value for all (rev-vdW-DF2 was 50% off, and misses). The worst was four times too high, in a perfect layer that left its fragments no free site, and 3 more layers gave no value. The 10 chances that a precursor reacts at a collision were 4.2 decades off, too high in 8, which misses, and is no better than guessing one value for all (rev-vdW-DF2 was 4.0 decades off, too high in 8, and misses). About half of those references are our estimates from the dose that saturates a face, whereas the calculation is for its best site. The 12 chances that H₂ or CH₄ reacts at a collision with a metal were 1.6 decades off, too high in 12, which passes (rev-vdW-DF2 was 1.0 decades off, too high in 10, and passes). The 43 full layers' densities were 27% off, which misses. On metals the outcome was right for 42 of 43 molecules that react on heating, and 18 of 27 that leave whole, which misses. Another 5 of its slowest cases hadn't ended. No rate was checked for a precursor of Mo, Ru or Hf, on a native oxide, or for any precursor on a layer.", "In r²SCAN+rVV10, 39 bound states moved by 0.02 eV on average (1% of the binding), and by 0.2 eV at most. The tops of 34 fastest reactions moved by 0.11 eV (11% of the barrier): four were lower by 0.1 to 0.5 eV, and three were higher, the worst by 0.8 and 1.2 eV. Once a slower reaction's top fell by 0.5 eV, which made it the fastest. Both searches share their potentials and their rules for sites, so they can miss the same path.", "Outside the rates, energies are electronic ones, extrapolated to no smearing, with no zero-point, thermal or entropy terms and no spin–orbit coupling. They hold for this slab and coverage, and the slab's size wasn't varied for this case.", "The face is one ideal slab, without steps, defects or impurities other than any that its description names, and it carries one such molecule in each cell.", "These are calculated steps on ideal slabs, and no forecast of whether or where a film grows, even where the methods agree. A rule that we built on such steps called 22 of 50 published cases of selective deposition rightly (44%), where always saying “no selectivity” gets 25.", "The SiOCH slab may not be in its lowest form. "], "doubts": ["This is one patch of 1.5 nm² of one glass, whose sites differ from each other and from other patches'. It has strained small rings, and hollows about 5 Å deep. Its methyls are all on top, where a real low-k film also has them inside, and often pores."], "binding": {"value": {"quantity": "adsorption energy, which is negative where it binds. With its sign turned it's the barrier to desorption, if none lies in the way of adsorption", "eV": {"r²SCAN+rVV10": -1.13, "HSE06-D3(BJ)": -1.13, "optB88-vdW": -1.24, "rev-vdW-DF2": -0.92, "ωB97M-V": -1.24}, "agreement": "The slab's 5 methods with dispersion agree on the sign, and span 0.32 eV, or 28% of r²SCAN+rVV10's value."}, "relaxed_poses_above_the_lowest_in_r²SCAN+rVV10_eV": "0.00, 0.03, 0.08, 0.08, 0.11, 0.17. These are the relaxations' own energies, before any search for a lower magnetic state.", "held_by": "1 bond between its O and the face's Si and 1 bond between its Hf and the face's O", "shortest_distances_Å": {"its O to the face's Si": 1.73, "its Hf to the face's O": 2.16}, "its_most_stretched_bond": "Hf–O, by 16%", "states": {"the surface alone": {"bonded_neighbours_Å": {"Si71": "O78 1.61, O106 1.62, O65 1.62, O66 1.65", "O106": "H107 0.96, Si71 1.62"}, "bader_charges_e": {"Si71": 3.35, "O106": -1.43}, "gap_eV": {"r²SCAN+rVV10": 6.29, "HSE06-D3(BJ)": 7.33}, "band_edges_from_the_vacuum_eV": {"r²SCAN+rVV10": {"highest_filled": -7.73, "lowest_empty": -1.43}, "HSE06-D3(BJ)": {"highest_filled": -8.57, "lowest_empty": -1.24}}, "dipole_e_Å": -0.13}, "the free molecule": {"bonded_neighbours_Å": {"Hf110": "O132 1.92, O127 1.92, O122 1.93, C114 2.51, C113 2.52, C115 2.52, C112 2.52, C111 2.52", "O132": "C131 1.39, Hf110 1.92"}, "bader_charges_e": {"Hf110": 2.53, "O132": -1.26}, "homo_lumo_gap_eV": {"r²SCAN+rVV10": 5.6, "HSE06-D3(BJ)": 6.09}}, "the bound molecule": {"bonded_neighbours_Å": {"Si71": "O78 1.65, O65 1.68, O66 1.69, O132 1.73, O106 1.83", "O106": "H107 0.96, Si71 1.83, Hf110 2.16", "Hf110": "O122 1.91, O127 1.94, O106 2.16, O132 2.23, C115 2.49, C111 2.51, C114 2.51, C112 2.55, C113 2.55", "O132": "C131 1.43, Si71 1.73, Hf110 2.23"}, "bader_charges_e": {"Si71": 3.36, "O106": -1.38, "Hf110": 2.56, "O132": -1.39, "sum over the atoms from the gas": -0.05}, "gap_eV": {"r²SCAN+rVV10": 4.92, "HSE06-D3(BJ)": 5.65}, "dipole_e_Å": 0.26}}, "vibrations": {"method": "r²SCAN+rVV10, harmonic, with imaginary wavenumbers written as negative", "moving_atoms": "C8H15HfO4Si", "zero_point_energy_less_the_reactants_eV": 0.12, "wavenumbers_per_cm": [3824, 3236, 3223, 3222, 3209, 3203, 3152, 3129, 3057, 3051, 3047, 3032, 3019, 2963, 2960, 1496, 1490, 1488, 1484, 1482, 1481, 1474, 1470, 1465, 1464, 1459, 1389, 1385, 1282, 1199, 1186, 1180, 1175, 1174, 1174, 1169, 1147, 1131, 1082, 1079, 1075, 1033, 1032, 964, 912, 906, 863, 861, 814, 811, 804, 692, 646, 634, 632, 630, 563, 521, 497, 475, 474, 414, 298, 293, 284, 269, 265, 251, 244, 243, 217, 201, 174, 147, 135, 110, 107, 88, 82, 74, 66, 64, 59, 38, 37, 27, 17]}, "positions_Å": "O65 10.67 1.64 13.44; O66 10.65 -0.85 13.90; Si71 10.33 0.60 14.71; O78 8.81 1.19 14.93; O106 10.17 -0.38 16.24; H107 10.02 -1.32 16.11; Hf110 11.81 0.10 17.55; C111 12.26 1.33 19.69; C112 11.87 2.33 18.77; C113 10.52 2.11 18.42; C114 10.07 0.97 19.12; C115 11.14 0.49 19.91; H116 13.24 1.21 20.13; H117 12.51 3.12 18.39; H118 9.95 2.69 17.71; H119 9.09 0.53 19.04; H120 11.12 -0.39 20.54; C121 15.04 0.55 17.21; O122 13.70 0.17 17.20; H123 15.68 -0.31 17.41; H124 15.22 1.32 17.97; H125 15.33 0.95 16.23; C126 12.61 -2.81 18.42; O127 11.76 -1.79 17.96; H128 13.62 -2.68 18.02; H129 12.66 -2.81 19.51; H130 12.23 -3.79 18.09; C131 12.64 2.17 15.23; O132 11.63 1.25 15.65; H133 13.08 2.61 16.12; H134 12.20 2.94 14.60; H135 13.41 1.64 14.68"}, "reactions": [{"sort": "exchange of its OMe with the face's O–H", "equation": "O–H* + HfCp(OMe)₃ → O–Hf(C₅H₅)(OMe)₂* + MeOH", "reacting_bonds": {"where_the_path's_search_began": "at an OH bonded to one Si, with that group's own hydrogen", "bonds_to_form": ["H107–O122", "Hf110–O106"], "bonds_to_break": ["O106–H107"], "bonds_free_to_break_or_stay": ["Hf110–O122"]}, "outcome": "One saddle was found on the path.", "values": [{"quantity": "barrier, from the bound molecule to the highest saddle", "eV": {"r²SCAN+rVV10": 0.29, "HSE06-D3(BJ)": 0.3, "optB88-vdW": 0.23, "rev-vdW-DF2": 0.25, "ωB97M-V": 0.41}, "agreement": "The slab's 5 methods with dispersion span 0.18 eV, or 62% of r²SCAN+rVV10's value."}, {"quantity": "energy of the highest saddle, from the reactants apart", "eV": {"r²SCAN+rVV10": -0.84, "HSE06-D3(BJ)": -0.84, "optB88-vdW": -1.01, "rev-vdW-DF2": -0.67, "ωB97M-V": -0.83}, "agreement": "The slab's 5 methods with dispersion agree on the sign, and span 0.34 eV, or 40% of r²SCAN+rVV10's value."}, {"quantity": "reaction energy with all the products on the surface, from the reactants apart", "eV": {"r²SCAN+rVV10": -1.36, "HSE06-D3(BJ)": -1.37, "optB88-vdW": -1.52, "rev-vdW-DF2": -1.14, "ωB97M-V": -1.47}, "agreement": "The slab's 5 methods with dispersion agree on the sign, and span 0.38 eV, or 28% of r²SCAN+rVV10's value."}, {"quantity": "reaction energy with the by-product in the gas, from the reactants apart", "eV": {"r²SCAN+rVV10": -0.76, "HSE06-D3(BJ)": -0.96, "optB88-vdW": -0.94, "rev-vdW-DF2": -0.69, "ωB97M-V": -0.86}, "agreement": "The slab's 5 methods with dispersion agree on the sign, and span 0.27 eV, or 36% of r²SCAN+rVV10's value."}, {"quantity": "desorption energy of the by-product, which includes the surface's relaxation afterwards, with no barrier searched for", "eV": {"r²SCAN+rVV10": 0.6, "HSE06-D3(BJ)": 0.41, "optB88-vdW": 0.58, "rev-vdW-DF2": 0.44, "ωB97M-V": 0.6}, "agreement": "The slab's 5 methods with dispersion agree on the sign, and span 0.19 eV, or 32% of r²SCAN+rVV10's value."}], "states": [{"state": "the path's start", "is": "a minimum", "energy_eV": -1.03, "lengths_Å": {"H107–O122": 1.7, "Hf110–O106": 3.45, "O106–H107": 0.99, "Hf110–O122": 1.99}, "bonded_neighbours_Å": {"O106": "H107 0.99, Si71 1.60", "H107": "O106 0.99", "Hf110": "O127 1.91, O132 1.92, O122 1.99, C114 2.50, C115 2.51, C111 2.51, C113 2.52, C112 2.53", "O122": "C121 1.41, Hf110 1.99"}, "bader_charges_e": {"O106": -1.5, "H107": 0.64, "Hf110": 2.53, "O122": -1.24, "sum over the atoms from the gas": 0.05}, "gap_eV": {"r²SCAN+rVV10": 4.78, "HSE06-D3(BJ)": 5.53}, "dipole_e_Å": 0.12}, {"state": "the saddle", "is": "a saddle", "energy_eV": -0.84, "lengths_Å": {"H107–O122": 1.23, "Hf110–O106": 2.36, "O106–H107": 1.18, "Hf110–O122": 2.11}, "angles_deg": {"O106–H107–O122": 142, "Hf110–O122–H107": 83, "H107–O106–Hf110": 73, "O122–Hf110–O106": 61}, "imaginary_wavenumber_per_cm": 610, "bonded_neighbours_Å": {"O106": "H107 1.18, Si71 1.61, Hf110 2.36", "H107": "O106 1.18, O122 1.23, Hf110 2.31", "Hf110": "O127 1.92, O132 1.94, O122 2.11, O106 2.36, H107 2.31, C115 2.50, C111 2.51, C112 2.51, C114 2.51, C113 2.53", "O122": "H107 1.23, C121 1.41, Hf110 2.11"}, "bader_charges_e": {"O106": -1.53, "H107": 0.64, "Hf110": 2.54, "O122": -1.25}, "gap_eV": {"r²SCAN+rVV10": 4.79, "HSE06-D3(BJ)": 5.55}, "dipole_e_Å": 0.08}, {"state": "the path's end", "is": "a minimum", "energy_eV": -1.36, "lengths_Å": {"H107–O122": 0.96, "Hf110–O106": 2.05, "O106–H107": 2.35, "Hf110–O122": 2.31}, "bonded_neighbours_Å": {"O106": "Si71 1.58, Hf110 2.05", "H107": "O122 0.96", "Hf110": "O132 1.95, O127 1.95, O106 2.05, O122 2.31, C115 2.49, C114 2.50, C111 2.53, C113 2.54, C112 2.54", "O122": "H107 0.96, C121 1.44, Hf110 2.31"}, "bader_charges_e": {"O106": -1.56, "H107": 0.61, "Hf110": 2.57, "O122": -1.18}, "gap_eV": {"r²SCAN+rVV10": 4.53, "HSE06-D3(BJ)": 5.34}, "dipole_e_Å": -0.05}, {"state": "the surface after the step", "is": "a minimum", "lengths_Å": {"Hf110–O106": 1.97}, "bonded_neighbours_Å": {"O106": "Si71 1.59, Hf110 1.97", "Hf110": "O127 1.91, O132 1.91, O106 1.97, C113 2.51, C112 2.51, C111 2.52, C114 2.52, C115 2.53"}, "bader_charges_e": {"O106": -1.54, "Hf110": 2.54}, "gap_eV": {"r²SCAN+rVV10": 4.9, "HSE06-D3(BJ)": 5.69}, "band_edges_from_the_vacuum_eV": {"r²SCAN+rVV10": {"highest_filled": -5.99, "lowest_empty": -1.09}, "HSE06-D3(BJ)": {"highest_filled": -6.57, "lowest_empty": -0.88}}, "dipole_e_Å": 0.15}, {"state": "the leaving gas", "is": "a molecule of CH₄O", "lengths_Å": {"H107–O122": 0.96}, "bonded_neighbours_Å": {"H107": "O122 0.96", "O122": "H107 0.96, C121 1.42"}, "bader_charges_e": {"H107": 0.56, "O122": -1.11}, "homo_lumo_gap_eV": {"r²SCAN+rVV10": 6.43, "HSE06-D3(BJ)": 7.07}}], "vibrations_at_its_top": {"method": "r²SCAN+rVV10, harmonic, with imaginary wavenumbers written as negative", "moving_atoms": "C8H15HfO4", "zero_point_energy_less_the_reactants_eV": -0.02, "wavenumbers_per_cm": [3238, 3226, 3223, 3211, 3206, 3093, 3077, 3055, 3040, 3017, 3007, 2977, 2953, 2948, 1741, 1494, 1488, 1487, 1487, 1482, 1479, 1474, 1470, 1470, 1468, 1464, 1391, 1389, 1284, 1195, 1192, 1183, 1182, 1180, 1172, 1169, 1149, 1133, 1120, 1109, 1083, 1081, 1036, 1032, 913, 906, 863, 862, 842, 817, 810, 806, 634, 633, 525, 522, 493, 440, 333, 324, 282, 261, 257, 248, 233, 223, 187, 166, 154, 145, 144, 121, 108, 94, 85, 82, 73, 61, 51, 43, 32, 29, 22, -540]}, "positions_Å": {"the saddle": "Si71 10.34 0.76 14.51; O106 11.33 1.02 15.75; H107 12.38 1.48 15.48; Hf110 12.90 0.02 17.20; C111 13.41 1.42 19.22; C112 12.30 2.03 18.60; C113 11.20 1.14 18.70; C114 11.63 -0.02 19.37; C115 13.00 0.15 19.69; H116 14.41 1.83 19.30; H117 12.30 2.99 18.10; H118 10.22 1.31 18.27; H119 11.03 -0.89 19.58; H120 13.63 -0.58 20.19; C121 14.71 2.18 15.59; O122 13.58 1.33 15.69; H123 15.62 1.58 15.63; H124 14.72 2.91 16.41; H125 14.69 2.72 14.64; C126 15.93 -0.85 17.94; O127 14.69 -0.66 17.34; H128 16.68 -0.20 17.49; H129 15.88 -0.65 19.02; H130 16.26 -1.89 17.79; C131 10.66 -2.12 16.82; O132 11.96 -1.61 16.74; H133 10.39 -2.64 15.90; H134 9.92 -1.32 16.98; H135 10.57 -2.83 17.65", "the surface after the step": "Si71 10.33 0.69 14.52; O106 11.22 0.81 15.83; Hf110 12.79 0.93 17.01; C111 13.54 1.85 19.24; C112 12.88 2.90 18.56; C113 11.52 2.56 18.43; C114 11.33 1.29 19.03; C115 12.57 0.85 19.53; H116 14.59 1.80 19.47; H117 13.35 3.80 18.19; H118 10.75 3.14 17.93; H119 10.40 0.74 19.07; H120 12.76 -0.09 20.03; C126 15.17 2.59 15.49; O127 14.10 1.79 15.93; H128 14.83 3.27 14.71; H129 15.57 3.18 16.32; H130 15.97 1.96 15.09; C131 13.96 -1.99 17.83; O132 13.41 -0.87 17.20; H133 13.38 -2.89 17.58; H134 13.95 -1.87 18.92; H135 14.99 -2.15 17.50"}}, {"sort": "exchange of its C₅H₅ with the face's O–H", "equation": "O–H* + HfCp(OMe)₃ → O–Hf(OMe)₃* + CpH", "reacting_bonds": {"where_the_path's_search_began": "at an OH bonded to one Si, with that group's own hydrogen", "bonds_to_form": ["H107–C112", "Hf110–O106"], "bonds_to_break": ["O106–H107"], "bonds_free_to_break_or_stay": ["Hf110–C111", "Hf110–C112", "Hf110–C113", "Hf110–C114", "Hf110–C115"]}, "outcome": "Two saddles were found on the path. The product has a lower form, which a learned potential found and DFT relaxed, and the way to it wasn't calculated.", "values": [{"quantity": "barrier, from the bound molecule to the highest saddle", "eV": {"r²SCAN+rVV10": 1.0, "HSE06-D3(BJ)": 1.07, "optB88-vdW": 0.89, "rev-vdW-DF2": 0.89, "ωB97M-V": 1.24}, "agreement": "The slab's 5 methods with dispersion span 0.35 eV, or 35% of r²SCAN+rVV10's value."}, {"quantity": "energy of the highest saddle, from the reactants apart", "eV": {"r²SCAN+rVV10": -0.14, "HSE06-D3(BJ)": -0.07, "optB88-vdW": -0.35, "rev-vdW-DF2": -0.03, "ωB97M-V": 0.0}, "agreement": "The slab's 5 methods with dispersion span 0.35 eV, or 250% of r²SCAN+rVV10's value."}, {"quantity": "reaction energy with all the products on the surface, from the reactants apart", "eV": {"r²SCAN+rVV10": -0.67, "HSE06-D3(BJ)": -0.65, "optB88-vdW": -0.95, "rev-vdW-DF2": -0.56, "ωB97M-V": -0.73}, "agreement": "The slab's 5 methods with dispersion agree on the sign, and span 0.39 eV, or 58% of r²SCAN+rVV10's value."}, {"quantity": "reaction energy with the by-product in the gas, from the reactants apart", "eV": {"r²SCAN+rVV10": -0.3, "HSE06-D3(BJ)": -0.36, "optB88-vdW": -0.52, "rev-vdW-DF2": -0.3, "ωB97M-V": -0.35}, "agreement": "The slab's 5 methods with dispersion agree on the sign, and span 0.22 eV, or 73% of r²SCAN+rVV10's value."}, {"quantity": "the same, with the product in its settled form", "eV": {"r²SCAN+rVV10": -0.6, "HSE06-D3(BJ)": -0.81, "optB88-vdW": -0.93, "rev-vdW-DF2": -0.66, "ωB97M-V": -0.69}, "agreement": "The slab's 5 methods with dispersion agree on the sign, and span 0.33 eV, or 55% of r²SCAN+rVV10's value."}, {"quantity": "desorption energy of the by-product, which includes the surface's relaxation afterwards, with no barrier searched for", "eV": {"r²SCAN+rVV10": 0.37, "HSE06-D3(BJ)": 0.29, "optB88-vdW": 0.43, "rev-vdW-DF2": 0.25, "ωB97M-V": 0.38}, "agreement": "The slab's 5 methods with dispersion agree on the sign, and span 0.18 eV, or 49% of r²SCAN+rVV10's value."}], "states": [{"state": "saddle 2", "is": "a saddle", "energy_eV": -0.14, "lengths_Å": {"H107–C112": 1.35, "Hf110–O106": 2.12, "O106–H107": 1.3, "Hf110–C111": 3.31, "Hf110–C112": 3.62, "Hf110–C113": 3.33, "Hf110–C114": 2.67, "Hf110–C115": 2.64}, "angles_deg": {"O106–H107–C112": 163, "Hf110–C112–H107": 44, "H107–O106–Hf110": 108, "C111–Hf110–O106": 60, "C112–Hf110–O106": 46, "C113–Hf110–O106": 60, "C114–Hf110–O106": 82, "C115–Hf110–O106": 82}, "imaginary_wavenumber_per_cm": 939, "bonded_neighbours_Å": {"O106": "Si71 1.62, Hf110 2.12", "H107": "C112 1.35", "Hf110": "O122 1.91, O127 1.93, O132 1.98, O106 2.12, C115 2.64, C114 2.67", "C111": "H116 1.08, C115 1.39, C112 1.44", "C112": "H117 1.08, H107 1.35, C111 1.44, C113 1.44", "C113": "H118 1.08, C114 1.38, C112 1.44", "C114": "H119 1.08, C113 1.38, C115 1.45, Hf110 2.67", "C115": "H120 1.08, C111 1.39, C114 1.45, Hf110 2.64"}, "bader_charges_e": {"O106": -1.49, "H107": 0.44, "Hf110": 2.62, "C111": -0.04, "C112": -0.2, "C113": -0.04, "C114": -0.19, "C115": -0.2}, "gap_eV": {"r²SCAN+rVV10": 4.54, "HSE06-D3(BJ)": 5.33}, "dipole_e_Å": 0.5}, {"state": "the path's end", "is": "a minimum", "energy_eV": -0.67, "lengths_Å": {"H107–C112": 1.09, "Hf110–O106": 2.0, "O106–H107": 2.48, "Hf110–C111": 3.39, "Hf110–C112": 3.8, "Hf110–C113": 3.44, "Hf110–C114": 2.88, "Hf110–C115": 2.84}, "bonded_neighbours_Å": {"O106": "Si71 1.60, Hf110 2.00", "H107": "C112 1.09", "Hf110": "O122 1.90, O127 1.95, O132 1.97, O106 2.00, C115 2.84", "C111": "H116 1.08, C115 1.35, C112 1.49", "C112": "H107 1.09, H117 1.10, C113 1.49, C111 1.49", "C113": "H118 1.08, C114 1.35, C112 1.49", "C114": "H119 1.08, C113 1.35, C115 1.47", "C115": "H120 1.08, C111 1.35, C114 1.47, Hf110 2.84"}, "bader_charges_e": {"O106": -1.54, "H107": 0.07, "Hf110": 2.64, "C111": -0.03, "C112": 0.01, "C113": -0.03, "C114": -0.12, "C115": -0.14}, "gap_eV": {"r²SCAN+rVV10": 4.05, "HSE06-D3(BJ)": 4.92}, "dipole_e_Å": 0.65}, {"state": "the surface after the step", "is": "a minimum", "lengths_Å": {"Hf110–O106": 1.97}, "bonded_neighbours_Å": {"O106": "Si71 1.61, Hf110 1.97", "Hf110": "O127 1.90, O122 1.91, O132 1.96, O106 1.97"}, "bader_charges_e": {"O106": -1.51, "Hf110": 2.65}, "gap_eV": {"r²SCAN+rVV10": 5.95, "HSE06-D3(BJ)": 6.75}, "band_edges_from_the_vacuum_eV": {"r²SCAN+rVV10": {"highest_filled": -6.58, "lowest_empty": -0.63}, "HSE06-D3(BJ)": {"highest_filled": -7.4, "lowest_empty": -0.64}}, "dipole_e_Å": 0.59}, {"state": "the settled product", "bonded_neighbours_Å": {"O106": "Si71 1.59, Hf110 1.97", "Hf110": "O122 1.90, O127 1.91, O132 1.91, O106 1.97"}, "bader_charges_e": {"O106": -1.54, "Hf110": 2.66}, "gap_eV": {"r²SCAN+rVV10": 5.2, "HSE06-D3(BJ)": 6.21}, "dipole_e_Å": 0.1}]}], "rates": {"about": "Rates are by transition-state theory, from each named method's energies on r²SCAN+rVV10's structures, with a value for each temperature. The spread is the range of the methods' logarithms. rev-vdW-DF2 and optB88-vdW are close kin, so their agreement shows little. Gases are ideal, with their translation, rigid rotation, symmetry number and spin. Calculated vibrations are r²SCAN+rVV10's harmonic ones, of the whole molecule and of the surface's light atoms that it engages. A small imaginary one counts as real, and any under 50 cm⁻¹ is raised to that. Estimated vibrations come from a rule of ours, which turns a gas's rigid motions into soft vibrations and is fitted to calculated ones, so their prefactors are only typical ones. On 919 calculated states, most of them outside that fit, it misses the free energy's thermal part by 12% on average (about 13-fold in a rate at 280 °C), and by far more with bulky ligands, so it's shifted to match a like calculated state where there is one. Every site is taken to cover 0.2 nm², to match the calculated one, to ignore its neighbours and to trap each molecule that strikes it while it's empty. Desorption follows from that by detailed balance. “At once” marks a constant over kT/h, about 10¹³ s⁻¹, where this theory fails and no spread is given. A reaction's rate is how fast an unreacted site is converted for good, if that were its only reaction. A product can fall back until its by-product leaves, or until a further step uses it up, which is assumed to take a second. Only the time that a site spends unreacted is counted, so a rate can exceed that step's. The rate includes the wait for a molecule, so it can't exceed the collisions, and methods that all reach that limit may still differ on the barrier. Tunnelling, other conformers and a weakly bound molecule's free gliding are left out, so the spread isn't the whole error. These are single steps on an ideal face, and not rates of growth.", "celsius": [150, 250, 350, 450], "gas_pressure_Pa": 10, "log10_collisions_with_a_site_per_second": [4.1, 4.1, 4.1, 4.0], "the_whole_molecule": {"vibrations": "calculated", "entropy_of_adsorption_J_per_mol_K_at_250_C_and_1_bar": -264, "desorption": {"log10_prefactor_per_second_at_250_C": 21.7, "arrhenius_activation_energy_eV_at_250_C": {"r²SCAN+rVV10": 0.99, "optB88-vdW": 1.1, "HSE06-D3(BJ)": 1.0, "ωB97M-V": 1.1}, "log10_rate_constant_per_second": {"r²SCAN+rVV10": [9.8, 12.1, "at once", "at once"], "rev-vdW-DF2": [12.3, "at once", "at once", "at once"], "optB88-vdW": [8.6, 11.1, 12.8, "at once"], "HSE06-D3(BJ)": [9.8, 12.1, "at once", "at once"], "ωB97M-V": [8.5, 11.1, 12.7, "at once"], "spread": [3.8, null, null, null]}}, "log10_share_of_sites_taken_if_it_did_not_react": {"r²SCAN+rVV10": [-5.6, -8.0, -9.5, -10.7], "rev-vdW-DF2": [-8.1, -10.0, -11.2, -12.1], "optB88-vdW": [-4.4, -7.0, -8.7, -9.9], "HSE06-D3(BJ)": [-5.6, -8.0, -9.5, -10.6], "ωB97M-V": [-4.4, -7.0, -8.7, -9.9], "spread": [3.7, 3.0, 2.5, 2.2]}}, "reactions": [{"equation": "O–H* + HfCp(OMe)₃ → O–Hf(C₅H₅)(OMe)₂* + MeOH", "vibrations": "calculated", "over_its_transition_state_from_the_bound_molecule": {"log10_prefactor_per_second_at_250_C": 13.1, "arrhenius_activation_energy_eV_at_250_C": {"r²SCAN+rVV10": 0.17, "rev-vdW-DF2": 0.13, "optB88-vdW": 0.1, "HSE06-D3(BJ)": 0.17, "ωB97M-V": 0.29}, "log10_rate_constant_per_second": {"r²SCAN+rVV10": [11.1, 11.5, 11.8, 12.0], "rev-vdW-DF2": [11.6, 11.9, 12.1, 12.2], "optB88-vdW": [11.9, 12.1, 12.3, 12.4], "HSE06-D3(BJ)": [11.1, 11.5, 11.7, 11.9], "ωB97M-V": [9.7, 10.4, 10.8, 11.1], "spread": [2.2, 1.7, 1.5, 1.3]}}, "log10_reverse_rate_constant_per_second": {"r²SCAN+rVV10": [7.9, 8.8, 9.4, 9.9], "rev-vdW-DF2": [8.6, 9.3, 9.9, 10.3], "optB88-vdW": [8.0, 8.9, 9.5, 10.0], "HSE06-D3(BJ)": [7.8, 8.7, 9.4, 9.8], "ωB97M-V": [6.5, 7.7, 8.5, 9.1], "spread": [2.1, 1.6, 1.4, 1.2]}, "desorption_of_its_by_product": {"log10_prefactor_per_second_at_250_C": 17.0, "arrhenius_activation_energy_eV_at_250_C": {"r²SCAN+rVV10": 0.49, "optB88-vdW": 0.48, "ωB97M-V": 0.49}, "log10_rate_constant_per_second": {"r²SCAN+rVV10": [11.1, 12.3, 13.0, "at once"], "rev-vdW-DF2": ["at once", "at once", "at once", "at once"], "optB88-vdW": [11.3, 12.4, 13.1, "at once"], "HSE06-D3(BJ)": ["at once", "at once", "at once", "at once"], "ωB97M-V": [11.1, 12.2, 13.0, "at once"]}}, "log10_chance_that_a_colliding_molecule_reacts_before_it_leaves": {"r²SCAN+rVV10": [0.0, -0.7, -1.8, -2.7], "rev-vdW-DF2": [-0.8, -2.2, -3.2, -3.9], "optB88-vdW": [0.0, 0.0, -0.6, -1.6], "HSE06-D3(BJ)": [0.0, -0.7, -1.9, -2.7], "ωB97M-V": [0.0, -0.8, -1.9, -2.8], "spread": [0.8, 2.2, 2.6, 2.3]}, "log10_rate_per_site_per_second_if_it_were_the_only_reaction": {"r²SCAN+rVV10": [4.1, 3.4, 2.2, 1.3], "rev-vdW-DF2": [3.4, 1.9, 0.9, 0.1], "optB88-vdW": [4.1, 4.1, 3.5, 2.5], "HSE06-D3(BJ)": [4.1, 3.4, 2.2, 1.3], "ωB97M-V": [4.1, 3.3, 2.1, 1.2], "spread": [0.7, 2.2, 2.6, 2.4]}}, {"equation": "O–H* + HfCp(OMe)₃ → O–Hf(OMe)₃* + CpH", "vibrations": "calculated and estimated", "over_its_transition_state_from_the_bound_molecule": {"log10_prefactor_per_second_at_250_C": 13.1, "log10_rate_constant_per_second": {"r²SCAN+rVV10": [2.8, 4.7, 6.1, 7.1], "rev-vdW-DF2": [4.0, 5.8, 7.0, 7.8], "optB88-vdW": [4.1, 5.8, 7.0, 7.8], "HSE06-D3(BJ)": [1.9, 4.1, 5.5, 6.6], "ωB97M-V": [-0.2, 2.4, 4.1, 5.3], "spread": [4.3, 3.4, 2.9, 2.5]}}, "log10_rate_per_site_per_second_if_it_were_the_only_reaction": {"r²SCAN+rVV10": [-2.9, -3.2, -3.4, -3.6], "rev-vdW-DF2": [-4.1, -4.2, -4.3, -4.3], "optB88-vdW": [-0.4, -1.2, -1.7, -2.1], "HSE06-D3(BJ)": [-3.7, -3.9, -4.0, -4.1], "ωB97M-V": [-4.6, -4.6, -4.6, -4.6], "spread": [4.2, 3.4, 2.9, 2.5]}}]}, "run_times": ["placing of the adsorbate's starts, by geometry alone: 6 s on 4 vCPUs (Intel Xeon).", "relaxations with a learned potential, and not DFT, 2 runs (135 atoms): 3 to 60 s each on one shared H100.", "anneals by molecular dynamics, and relaxations with a learned potential, and not DFT, 3 runs (124 to 135 atoms): 55 to 84 s each on one shared H100.", "search for poses with the learned potential PET-MAD-S 1.6.0 and D3 (135 atoms): 1,743 s on 16 vCPUs (Intel Xeon).", "r²SCAN+rVV10 relaxation, with the learned potential PET-MAD choosing the steps, 14 runs (109 to 135 atoms): 42 to 383 s each on 16 vCPUs (AMD EPYC, Intel Xeon).", "r²SCAN+rVV10 single point, with a search for lower electronic states, 17 runs (109 to 135 atoms): 48 to 495 s each on 16 vCPUs (AMD EPYC, Intel Xeon).", "r²SCAN+rVV10 relaxation of a molecule in the DFT code, with the learned potential PET-MAD choosing the steps (26 atoms): 70 s on 16 vCPUs (AMD EPYC).", "r²SCAN+rVV10 single point of a molecule in the DFT code, with a search for lower electronic states (26 atoms): 55 s on 16 vCPUs (AMD EPYC).", "search for the step's paths with the learned potential PET-MAD and D3(BJ), 2 runs (135 atoms): 3,749 to 4,178 s each on 32 vCPUs (AMD EPYC, Intel Xeon).", "first guesses at the step's saddles with the learned potential PET-MAD and D3(BJ), 2 runs (135 atoms): 371 to 410 s each on 16 vCPUs (Intel Xeon).", "searches for saddles and their ends with a learned potential, and not DFT, 6 runs (135 atoms): 33 to 230 s each on one shared H100.", "turning groups about their bonds, with no energies, 2 runs: 3 to 4 s each on 4 vCPUs (Intel Xeon).", "checks of the proposed structures with the learned potential PET-MAD and D3(BJ), 2 runs (135 atoms): 870 to 964 s each on 8 vCPUs (Intel Xeon).", "r²SCAN+rVV10 search for saddles and their ends in the DFT code, with the learned potential PET-MAD choosing the steps, 2 runs (135 atoms): 2,047 to 2,472 s each on 32 vCPUs (Intel Xeon).", "r²SCAN+rVV10 relaxation of a molecule in the DFT code, with the learned potential PET-MAD choosing the steps, 2 runs (6 to 11 atoms): 23 to 45 s each on 8 vCPUs (Intel Xeon).", "r²SCAN+rVV10 single point of a molecule in the DFT code, with a search for lower electronic states, 2 runs (6 to 11 atoms): 68 to 165 s each on 8 vCPUs (Intel Xeon).", "rev-vdW-DF2 single point of a molecule in the DFT code, with a search for lower electronic states (26 atoms): 46 s on 16 vCPUs (AMD EPYC).", "optB88-vdW single point of a molecule in the DFT code, with a search for lower electronic states (26 atoms): 306 s on 16 vCPUs (Intel Xeon).", "HSE06-D3(BJ) single point of a molecule in the DFT code, with a search for lower electronic states (26 atoms): 15 s on one H100.", "ωB97M-V single point of a molecule in the DFT code, with a search for lower electronic states (26 atoms): 24 s on one H100.", "rev-vdW-DF2 single point of a molecule in the DFT code, with a search for lower electronic states, 2 runs (6 to 11 atoms): 21 to 31 s each on 8 vCPUs (Intel Xeon).", "optB88-vdW single point of a molecule in the DFT code, with a search for lower electronic states, 2 runs (6 to 11 atoms): 26 to 31 s each on 8 vCPUs (Intel Xeon).", "HSE06-D3(BJ) single point of a molecule in the DFT code, with a search for lower electronic states, 2 runs (6 to 11 atoms): 24 to 39 s each on 8 vCPUs (Intel Xeon).", "ωB97M-V single point of a molecule in the DFT code, with a search for lower electronic states, 2 runs (6 to 11 atoms): 68 to 97 s each on 8 vCPUs (Intel Xeon).", "rev-vdW-DF2 single point, with a search for lower electronic states, 3 runs (109 to 135 atoms): 34 to 237 s each on 16 vCPUs (AMD EPYC, Intel Xeon).", "optB88-vdW single point, with a search for lower electronic states, 3 runs (109 to 135 atoms): 43 to 78 s each on 16 vCPUs (AMD EPYC, Intel Xeon).", "HSE06-D3(BJ) single point, with a search for lower electronic states (109 atoms): 16 s on one H200.", "ωB97M-V single point, with a search for lower electronic states (109 atoms): 32 s on one H200.", "rev-vdW-DF2 single points on 4 structures in the DFT code, with a search for lower electronic states (135 atoms): 187 s on 16 vCPUs (AMD EPYC).", "optB88-vdW single points on 4 structures in the DFT code, with a search for lower electronic states (135 atoms): 228 s on 16 vCPUs (AMD EPYC).", "HSE06-D3(BJ) single points on 4 structures in the DFT code, with a search for lower electronic states (135 atoms): 738 s on 16 vCPUs (AMD EPYC).", "ωB97M-V single points on 4 structures in the DFT code, with a search for lower electronic states (135 atoms): 2,314 s on 16 vCPUs (AMD EPYC).", "r²SCAN+rVV10 search for saddles and their ends in the DFT code, with the learned potential PET-MAD choosing the steps, 2 runs (135 atoms): 252 to 536 s each on one H100.", "HSE06-D3(BJ) single point, with a search for lower electronic states, 2 runs (124 to 135 atoms): 268 to 795 s each on 16 vCPUs (AMD EPYC, Intel Xeon).", "ωB97M-V single point, with a search for lower electronic states, 2 runs (124 to 135 atoms): 1,328 to 2,622 s each on 16 vCPUs (Intel Xeon).", "rev-vdW-DF2 single points on 5 structures in the DFT code, with a search for lower electronic states (135 atoms): 296 s on 16 vCPUs (AMD EPYC).", "optB88-vdW single points on 5 structures in the DFT code, with a search for lower electronic states (135 atoms): 400 s on 16 vCPUs (Intel Xeon).", "HSE06-D3(BJ) single points on 5 structures in the DFT code, with a search for lower electronic states (135 atoms): 947 s on 16 vCPUs (AMD EPYC).", "ωB97M-V single points on 5 structures in the DFT code, with a search for lower electronic states (135 atoms): 10,273 s on 16 vCPUs (Intel Xeon).", "r²SCAN+rVV10 force constants by finite differences in the DFT code, 18 runs (26 to 135 atoms): 140 to 1,559 s each on 16 vCPUs (AMD EPYC, Intel Xeon).", "r²SCAN+rVV10 force constants by finite differences in the DFT code (6 atoms): 265 s on 8 vCPUs (Intel Xeon)."]}